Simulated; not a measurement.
{"formula": "HfRu", "space_group": "Pm-3m", "property": "relaxed structure and ground state", "method": {"name": "PBE0", "program": "dft", "in_general": "The crystal is relaxed with density functional theory in a plane-wave PAW code, using PBE0, a hybrid functional with a quarter of exact exchange, with spin. DFT starts from a learned potential's guess (PET-MAD or PET-OMat) where that lies near the starting structure, and from the starting structure too where the guess goes far. A few collinear magnetic orders are tried wherever a moment survives, and the relaxation keeps the starting symmetry unless such an order lowers it. All this is at 0 K, for perfectly ordered crystals, without zero-point energy, spin–orbit coupling, a Hubbard U or long-range dispersion forces. Here r²SCAN relaxes each crystal first and searches its magnetic orders. PBE0 then relaxes it again on a coarser k-mesh, and its energy is corrected to the usual mesh by the change that r²SCAN shows between the two. In HSE06, where we tested it, that leaves an error of about 2 meV per atom in an insulator, and up to 20 in a metal. Where both functionals give a crystal no moments and a gap of over 0.15 eV, and r²SCAN shows that the coarser mesh displaces its structure, that is corrected in the same way."}, "notes": ["PBE0 began from r²SCAN's result, and ran on a coarser k-mesh. Its energy is corrected to the usual mesh by the change that r²SCAN shows between the two, which in a metal leaves it uncertain by 5 to 20 meV per atom."], "values": {"volume_Å3_per_atom": 16.87, "density_g_per_cm3": 13.76, "formation_energy_eV_per_atom": -1.055, "band_gap_eV": 0.0, "magnetic_order": "none"}, "structure": {"cell": {"a": 3.231}, "sites": [["Hf", "1a", 0, 0, 0], ["Ru", "1b", 0.5, 0.5, 0.5]], "relaxed_in": "PBE0", "starting_structure": "a measured one from the Crystallography Open Database", "before_relaxation": {"space_group": "Pm-3m", "cell": {"a": 3.233}, "sites": [["Hf", "1a", 0, 0, 0], ["Ru", "1b", 0.5, 0.5, 0.5]]}}, "measured": ["Measured at an unlisted temperature: a = 3.233 Å (Moscow university chemistry bulletin 27, 96, 1972; COD 1538250). The relaxed volume is 0.2% smaller."], "notes_on_the_results": {"notes": ["Relaxed HfRu: space group Pm-3m, 2 atoms in the primitive cell, 16.87 Å³ per atom, 13.76 g/cm³", "Neighbours: Hf has 8 Ru at 2.80 Å and 6 Hf at 3.23 Å. Ru has 8 Hf at 2.80 Å and 6 Ru at 3.23 Å.", "Formation energy: −1.055 eV per atom, from hcp Hf (space group P6_3/mmc) and hcp Ru (space group P6_3/mmc).", "Magnetism: no moments. No lower state with moments came from a search in r²SCAN, or from a start with high spins in PBE0.", "r²SCAN had relaxed the crystal to 16.86 Å³ per atom.", "Band gap (PBE0): none, so it is a metal."]}, "run_times": {"this_calculation": ["r²SCAN single point, 6 runs (2 atoms): from 3 s (1,372 k-points) to 5 s (6,912 k-points) on 4 vCPUs, summing to 27 s.", "r²SCAN relaxation, 2 runs (2 atoms): 7 s (2,916 k-points, 5 steps) and 8 s (6,912 k-points, 4 steps) on 4 vCPUs (AMD EPYC).", "PBE0 single point, 3 runs (2 atoms, 1,372 k-points): from 69 s to 2.2 min (spin-polarised) on 16 vCPUs, summing to 5.2 min.", "PBE0 relaxation (2 atoms, 1,372 k-points, 4 steps): 1.9 min on 16 vCPUs (AMD EPYC).", "Together these used 1.9 vCPU-hours."]}}